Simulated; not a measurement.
{"formula": "CaRuBO5", "space_group": "C2/c", "property": "relaxed structure and formation energy", "method": {"name": "r²SCAN", "program": "dft", "known_error": "On oxides and halides in our tests, it missed measured formation enthalpies by 0.07 eV per atom and volumes by 1% on average. Its competing phases and elements may have used any of our builds. Put on one zero, their energies agreed within 0.13 meV per atom in nine of ten, but about one magnetic run in fifty ended in another state."}, "notes": ["A learned potential took the relaxation's first steps, and DFT finished it. No distortion of lower symmetry was looked for, except any that an order of spins or orbitals brings, so the crystal may be unstable against one.", "The hull is built from a list of measured and predicted phases of these elements, in the same method. Most of those were relaxed by a learned potential and then loosely by DFT, which in a few left the potential's cell as it was.", "In our tests the cohesive energies of 22 transition metals missed by 0.4 eV per atom on average, and a compound carries its elements' errors in proportion.", "A label such as O1 counts that element's sites, in the structure's order.", "The formation energy is relative to fcc Ca, hcp Ru, α-rhombohedral B and O₂ molecules.", "Our list of phases has no other structure of this formula, so none was compared.", "Its gap is called direct or indirect in the zone of the magnetic cell, which is twice as large as the crystal's primitive cell and folds its bands.", "The calculation leaves out spin–orbit coupling, which is strong on Ru, and can change or remove the moments, and with them the order and any gap.", "r²SCAN can choose the wrong magnetic order, or give one to a crystal that really has none."], "caution": "Some of these results are doubtful; see the notes after them.", "values": {"formation_energy_eV_per_atom": -2.146, "energy_above_hull_meV_per_atom": 70, "cohesive_energy_eV_per_atom": 5.74, "band_gap_eV": 0.79, "gap_is_direct": false, "least_direct_gap_eV": 1.01, "density_g_per_cm3": 4.64, "volume_Å3_per_atom": 10.38, "magnetic_order": "antiferromagnetic", "kind_of_order_is_decided_in_this_method": true, "net_moment_μB_per_formula_unit": 0.0, "dimensions_of_bonding": 3, "is_polar": false, "nearest_neighbours_Å": {"B–O": 1.48, "Ru–O": 1.85, "Ca–O": 2.24}, "neighbours": {"Ca": "9 O (5 at 2.24 to 2.34, 2 at 2.68 and 2 at 3.07 Å) [2 more O at 3.49 Å]", "Ru": "6 O (2 at 1.85, 2 at 1.98 and 2 at 1.99 Å) [RuO₆ octahedron, angles 87 to 93°]", "B": "4 O (2 at 1.48 and 2 at 1.51 Å)", "O1": "2 Ru at 1.85 Å (139° apart) and 1 Ca at 2.24 Å", "O2": "1 B at 1.48 Å, 1 Ru at 1.99 Å (B–O–Ru 128°) and 2 Ca at 2.34 and 2.68 Å", "O3": "1 B at 1.51 Å, 1 Ru at 1.98 Å (B–O–Ru 142°) and 2 Ca at 2.29 and 3.07 Å"}, "shortest_distances_of_other_pairs_Å": {"Ca–B": 2.88, "Ca–Ru": 3.17, "Ru–Ru": 3.47, "Ca–Ca": 3.92}, "lowest_mixture_of_other_formulas": [{"formula": "CaRu2O6", "space_group": "Pnma", "share_of_atoms": 0.562, "formation_energy_eV_per_atom": -1.658, "structure_is_by_analogy": true}, {"formula": "CaB2O4", "space_group": "Pccn", "share_of_atoms": 0.438, "formation_energy_eV_per_atom": -2.935, "structure_is_from": "the Materials Project"}], "energy_above_that_mixture_meV_per_atom": 70}, "structure": {"cell": {"a": 6.307, "b": 8.358, "c": 6.933, "beta": 114.68}, "sites": [["Ca", "4e", 0, 0.3449, 0.25], ["Ru", "4a", 0, 0, 0], ["B", "4e", 0, 0.6895, 0.25], ["O", "4e", 0, 0.0773, 0.25], ["O", "8f", 0.1032, 0.2138, 0.6318], ["O", "8f", 0.1762, 0.4212, 0.9083]], "relaxed_in": "r²SCAN", "before_relaxation": {"source": "a calculated one from the Alexandria database", "space_group": "C2/c", "cell": {"a": 6.358, "b": 8.437, "c": 7.032, "beta": 114.71}, "sites": [["Ca", "4e", 0, 0.3409, 0.25], ["Ru", "4a", 0, 0, 0], ["B", "4e", 0, 0.6889, 0.25], ["O", "4e", 0, 0.0669, 0.25], ["O", "8f", 0.1025, 0.2181, 0.63], ["O", "8f", 0.1726, 0.4231, 0.9055]]}}, "notes_on_the_results": {"notes": ["Through its 9 O, Ca shares edges with 4 Ca, 4 Ru and 3 B, and corners with 2 Ru and 2 B. Through its 6 O, Ru shares edges with 4 Ca, and corners with 2 Ca, 2 Ru (Ru–O–Ru 139°) and 4 B. Through its 4 O, B shares edges with 3 Ca, and corners with 2 Ca and 4 Ru.", "Without a U, the gap in r²SCAN of a compound with moments on an open d shell can be several times too narrow."]}, "run_times": {"relaxation_and_ground_state": ["The learned potential PET-MAD, first guess at the structure, which DFT may not use (16 atoms): 11 s on 4 vCPUs (AMD EPYC).", "r²SCAN single point, 2 runs (16 atoms): 11 s (120 k-points, light settings) and 20 s (63 k-points, spin-polarised) on 4 vCPUs (AMD EPYC).", "r²SCAN single point, 13 runs (spin-polarised): from 7 s (16 atoms, 120 k-points, light settings) to 29 s (64 atoms, 32 k-points, light settings) on 16 vCPUs, summing to 3.3 min.", "r²SCAN relaxation, 5 runs (spin-polarised): from 24 s (32 atoms, 60 k-points, 6 steps) to 67 s (64 atoms, 36 k-points, 6 steps) on 16 vCPUs (AMD EPYC), summing to 3.1 min.", "r²SCAN single point with band energies, 2 runs (32 atoms, 144 k-points, spin-polarised): 28 s (bands at 35 k-points) and 53 s (bands at 145 k-points) on 16 vCPUs (AMD EPYC).", "Together these used 2.1 vCPU-hours."]}}